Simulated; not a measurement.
{"what": "One O atom of 25 eV hits a free monolayer of h-BN, along the normal, as an ion from a plasma would", "aimed_at": "a point 0.1 Å from the highest B atom", "series": "Other records change one of the energy, the projectile, the angle, the aim and the surface.", "method": "Born–Oppenheimer dynamics on r²SCAN forces from plane-wave PAW DFT in VASP, at a cutoff of 400 eV, with the PAW files B_GW, N_GW_new and O_GW_new, the Γ point, Gaussian smearing of 0.08 eV and no dipole correction. Our script moved the atoms by velocity Verlet, with a varying time step. The slab was relaxed in r²SCAN, to forces of 0.01 eV/Å, and starts at rest, with no thermal or zero-point motion. The O arrives as a neutral atom with 25 eV far from the surface, and stands for an ion that has been neutralised on its way in. It starts spin-polarised, and the total spin is free to change. A lower spin is tried as it nears an atom, and is taken once it's the lower state, with the difference going into the projectile's motion. Atoms over 8.1 Å to the side of the first contact have a weak friction, which takes up what would have spread sideways, unless the projectile has touched them or they're off their sites. Spin-polarised states are tried as atoms come loose. They're also tried every 70 steps while a bond is broken. From 13 fs on, up to 32 more trials come every four steps while a recoil of B, C, N, O, S, Se, Mo or W that has been torn from its bonds has no moment, or has come back with a high spin (when a lower one is tried), and up to 20 of them every ten steps while a bond is broken and there's no spin. A torn recoil counts as loose. If a trial's state is lower, and the atom or group that gains the moment is loose, that gets the difference back as motion, having been pulled back by too high a state. Otherwise the difference is lost. Whatever comes clear of the slab is taken out of the cell, and its energy is corrected for the rest of its way by calculating it and the slab apart. The run ends 60 fs after the last atom had 1 eV or was on its way out, or at a limit of time or steps. It goes on for up to 510 fs after the hardest collision while a halogen, or a projectile heavier than He, is driven in and most of the energy is potential, since it may then rebound. If a bond has changed, or the slab has gained or lost an atom, it's then relaxed with its back held, which is a sudden quench. Any fall to another spin state that VASP made by itself, between trials, counts in the total's error.", "surface": "The sheet has the bulk crystal's lattice, and hangs free. The cell is B₇₅N₇₅, over 406 Å², and 0.0 Å thick.", "known_errors": "This is one trajectory, and no yield or mean. The first collision changes smoothly with the aim and the energy, but what leaves and what damage stays can change wholly with a shift of a few tenths of an Å, as a real surface's vibrations would bring. The surface is undamaged, where one under a plasma is soon disordered. The electrons stay in their ground state, so an ion's neutralisation energy and any heating of the electrons are left out. Along the part of its path that lies no more than 1 Å outside the slab, Lindhard and Scharff's formula puts the projectile's loss to them at 1.0 eV (4% of its energy), which is only a rough guide for so slow an atom, and ignores the slab's gap, which should lessen it. A real atom needs spin–orbit coupling to change its total spin, and so may well keep it through a collision in which this one loses it. The usual cells' sizes and frictions were tested with the learned potential NEP89 and a ZBL repulsion, on 780 impacts of Ar at 25 to 75 eV on 13 surfaces, against cells of about 800 to 1,500 atoms, which for the amorphous ones were wider but no deeper. The projectile's fate was the same in 97%, and the energy that it kept differed by a mean 0.4% of the impact's. Where either cell lost an atom off its top, both lost as many in about 70%. The counts of broken bonds differed by 28% of their mean. The sheet has no substrate, which would stiffen it, and could catch or send back what passes through. This sort of impact hasn't been checked against measurements.", "depths": "Depths count down from the host's top, which is the highest atom of its own elements in the slab at rest, outside any loose molecule, and are negative above that. Bonds are judged by distance.", "first_atoms_near_the_line_of_flight_in_r²SCAN": [{"atom": "B", "depth_Å": 0.0, "off_the_line_by_Å": 0.1, "bonded_to": "3 N", "its_shortest_bond_Å": 1.44, "Bader_charge_e": 2.22}, {"atom": "N", "depth_Å": 0.0, "off_the_line_by_Å": 1.38, "bonded_to": "3 B", "its_shortest_bond_Å": 1.44, "Bader_charge_e": -2.21}, {"atom": "N", "depth_Å": 0.0, "off_the_line_by_Å": 1.41, "bonded_to": "3 B", "its_shortest_bond_Å": 1.44, "Bader_charge_e": -2.22}, {"atom": "N", "depth_Å": 0.0, "off_the_line_by_Å": 1.54, "bonded_to": "3 B", "its_shortest_bond_Å": 1.44, "Bader_charge_e": -2.22}], "outcome_in_r²SCAN": "The O stays, and once relaxed lies 1.7 Å above the host's top, bonded to 1 B and 1 N (1.46 to 1.50 Å). Nothing leaves within 406 fs. Once relaxed, atoms of the slab that have moved by over 1 Å: 2 B (the deepest began level with the host's top), of which 2 took a like atom's place. The furthest move is 2.61 Å. Bonds between its remaining atoms that are broken: 4 B–N. New ones: 4 B–N (1.42 to 1.47 Å).", "the_trajectory_in_r²SCAN": {"fs": 406, "steps": 261, "the_projectile's_greatest_depth_Å": -0.3, "its_closest_approaches_Å": {"B": 0.93, "N": 1.17}, "falls_to_a_lower_electronic_state": ["0.05 eV at 16 fs, to a lower spin, of which 0.05 went back into motion", "0.24 eV at 20 fs, of which 0.24 went back into motion", "0.11 eV at 304 fs"], "greatest_kinetic_energy_of_one_of_the_slab's_atoms_eV": {"B": {"in_the_trajectory": 15.92, "from_a_head-on_collision_of_two_free_atoms": 24.06}, "N": {"in_the_trajectory": 2.22, "from_a_head-on_collision_of_two_free_atoms": 24.89}}, "where_the_energy_is_at_the_end_eV": {"the_motion_of_all_that_left": 0.0, "the_motion_of_all_that_stayed": 10.79, "potential_energy": 8.13, "taken_up_by_friction": 5.8, "lost_in_changes_of_electronic_state": 0.11, "lost_by_the_total's_error": 0.16}, "some_steps": {"columns": ["fs", "the projectile's depth, Å", "its kinetic energy, eV", "its nearest atom, Å", "the slab's kinetic energy, eV", "the potential energy, eV"], "rows": [[0.5, -3.11, 25.04, "B 3.11", 0.0, -0.03], [4.1, -2.48, 25.06, "B 2.48", 0.0, -0.1], [7.8, -1.85, 24.81, "B 1.85", 0.01, 0.13], [11.4, -1.23, 22.12, "B 1.21", 0.2, 2.57], [14.1, -0.87, 5.07, "B 0.93", 5.79, 14.21], [22.1, -0.83, 1.43, "N 1.78", 14.56, 8.9], [37.1, -0.99, 1.04, "N 1.76", 9.45, 14.37], [54.0, -0.96, 1.38, "N 1.22", 7.14, 16.33], [121.5, -1.28, 0.41, "N 1.18", 6.1, 18.05], [205.6, -0.34, 0.49, "N 1.35", 6.34, 16.83], [284.9, -0.98, 0.57, "B 1.57", 10.82, 10.85], [379.6, -0.73, 0.25, "B 1.40", 11.59, 7.9]]}}, "the_hardest_collision": {"about": "The step with the greatest force on the projectile, before anything had left. Its potential energy counts from the slab at rest and the projectile far away, and is a single point in each method on r²SCAN's structures.", "fs": 14.1, "depth_Å": -0.87, "nearest_atom": "B", "distance_Å": 0.93, "r²SCAN_force_eV_per_Å": 82.9, "the_projectile's_kinetic_energy_eV": 5.07, "potential_energy_eV": {"r²SCAN": 14.19, "r²SCAN+rVV10": 14.11, "PBEsol": 13.26, "RPBE": 14.54}, "the_methods'_spread": "1.28 eV, which is 5% of the impact's energy"}, "afterwards": {"about": "The slab was relaxed in r²SCAN to forces of 0.07 eV/Å, which can leave a few tenths of an eV of strain. The lasting energy is that of this slab over the untouched slab's and the free projectile's. The other methods' are single points on r²SCAN's structures. One k-point couples the damage to its periodic images, so each method's value includes +0.00 eV, by which a shifted 2×2 mesh changes r²SCAN's on the same structures. Places are given less the layer's own drift and ripples.", "lasting_energy_eV (negative is downhill)": {"r²SCAN": -1.43, "r²SCAN+rVV10": -1.5, "PBEsol": -2.26, "RPBE": -1.39}, "methods_on_its_sign": "they agree", "the_projectile's_place": "-0.81 -0.45 1.68", "the_furthest_moves_of_over_1_Å": ["B from -1.34 -2.20 0.00 to -0.03 0.00 0.49", "B from -0.09 -0.03 0.00 to -1.36 -2.26 0.11"]}, "starting_structure": {"about": "36 atoms at and beneath the first contact, relaxed in r²SCAN. All places are in Cartesian Å, with x and y from the aim, and z from the host's top. The line of flight crosses x = y = 0 at z = 0.00.", "cell": [[18.754, -10.828, 0.0], [0.0, 21.655, 0.0], [0.0, 0.0, 14.0]], "r²SCAN_gap_on_these_k-points_eV": 5.44, "atoms": ["B -0.09 -0.03 0.00", "N 1.16 -0.76 0.00", "N -0.09 1.41 0.00", "N -1.34 -0.76 0.00", "B 2.41 -0.03 0.00", "B 1.16 2.13 0.00", "B 1.16 -2.20 0.00", "B -1.34 2.13 0.00", "B -1.34 -2.20 0.00", "B -2.59 -0.03 0.00", "N 2.41 1.41 0.00", "N -0.09 -2.92 0.00", "N -2.59 1.41 0.00", "N 3.66 -0.76 0.00", "N 1.16 3.58 0.00", "N 2.41 -2.92 0.00", "N -1.34 3.58 0.00", "N -2.59 -2.92 0.00", "N -3.84 -0.76 0.00", "B 3.66 2.13 0.00", "B 3.66 -2.20 0.00", "B -0.09 4.30 0.00", "B -0.09 -4.36 0.00", "B -3.84 2.13 0.00", "B -3.84 -2.20 0.00", "B 4.91 -0.03 0.00", "B 2.41 4.30 0.00", "B 2.41 -4.36 0.00", "B -2.59 4.30 0.00", "B -2.59 -4.36 0.00", "B -5.10 -0.03 0.00", "N 4.91 1.41 0.00", "N 3.66 3.58 0.00", "N 1.16 -5.09 0.00", "N -3.84 3.58 0.00", "N -1.34 -5.09 0.00"]}, "run_times": ["r²SCAN relaxation in VASP (150 atoms): 1,069 s on 32 vCPUs (AMD EPYC).", "single points of a free atom or molecule in VASP, in several spin states (r²SCAN) (1 atoms): 85 s on 16 vCPUs (AMD EPYC).", "a leg of a r²SCAN trajectory in VASP, 15 runs (151 atoms): 5,477 to 8,570 s each on 32 vCPUs (AMD EPYC).", "single points in VASP (r²SCAN, r²SCAN+rVV10, PBEsol, RPBE), 3 runs (150 to 151 atoms): 235 to 1,297 s each on 32 vCPUs (AMD EPYC, Intel Xeon).", "single points of a free atom or molecule in VASP, in several spin states (r²SCAN, r²SCAN+rVV10, PBEsol, RPBE) (1 atoms): 234 s on 16 vCPUs (AMD EPYC).", "r²SCAN relaxation in VASP, after an impact (151 atoms): 2,317 s on 32 vCPUs (Intel Xeon).", "single point in VASP (r²SCAN), 2 runs (150 to 151 atoms): 508 to 691 s each on 32 vCPUs (AMD EPYC).", "r²SCAN single point in VASP, with Bader's charges by critic2 (150 atoms): 297 s on 32 vCPUs (Intel Xeon)."]}